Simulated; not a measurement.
{"formula": "LiFeCr4O8", "space_group": "F-43m", "property": "magnetic ordering temperature, exchange couplings and magnons", "method": {"name": "r²SCAN linear response, with a classical Monte Carlo", "program": "The DFT code and UppASD 6.0.2"}, "notes": ["These values belong to the calculated collinear order, which may well not be the real one, and another order would have others.", "The spins are turned slightly, with all the electrons free to relax, and the energy is mapped on E = −Σ J e·e over pairs of unit vectors, so a positive J favours parallel spins.", "The response leaves out the U with which the crystal was relaxed.", "The model leaves out anisotropy, which can hold a collinear order against a small gain.", "The Curie–Weiss temperature is much rougher than an ordering temperature, and can have the wrong sign where couplings compete.", "A coupling's neighbours are the number of such pairs that an atom of its first site has, on average.", "An element's sites are numbered as they come in the structure.", "The remaining notes are on the crystal's structure and ground state.", "In our tests on oxides, the gap in r²SCAN with a U missed measured ones by 0.5 eV on average, and was about as often too wide as too narrow.", "r²SCAN+U can choose the wrong magnetic order, or give one to a crystal that really has none."], "caution": "Some of these results are doubtful; see the notes after them.", "values": {"curie_temperature_K": null, "mean_field_temperature_K": null, "curie_weiss_temperature_K": -605, "model_keeps_the_order": false, "magnon_bandwidth_meV": null, "mean_spins_with_what_they_induce_μB": {"Fe": 4.67, "Cr": 2.86}, "chief_couplings": [{"pair": "Cr–Cr", "distance_Å": 2.87, "neighbours": 1.5, "spins": "opposed", "J_meV": -14.1}, {"pair": "Cr–Cr", "distance_Å": 2.87, "neighbours": 1.5, "spins": "parallel", "J_meV": -6.5}, {"pair": "Cr–Cr", "distance_Å": 3.0, "neighbours": 1.5, "spins": "opposed", "J_meV": -12.2}, {"pair": "Cr–Cr", "distance_Å": 3.0, "neighbours": 1.5, "spins": "parallel", "J_meV": -8.4}, {"pair": "Cr–Cr", "distance_Å": 5.08, "neighbours": 12, "spins": "half opposed", "J_meV": {"from": 0.14, "to": 0.2}}, {"pair": "Fe–Cr", "distance_Å": 3.44, "neighbours": 12, "spins": "75% opposed", "J_meV": -19.9}, {"pair": "Fe–Cr", "distance_Å": 5.35, "neighbours": 12, "spins": "75% opposed", "J_meV": -0.7}]}, "structure": {"cell": {"a": 8.289}, "sites": [["Li", "4a", 0, 0, 0], ["Fe", "4c", 0.25, 0.25, 0.25], ["Cr", "16e", 0.6278, 0.6278, 0.6278], ["O", "16e", 0.3832, 0.3832, 0.3832], ["O", "16e", 0.8631, 0.8631, 0.8631]], "relaxed_in": "r²SCAN+U (U = 2.5 eV on Fe and 1 eV on Cr)", "starting_structure": "a calculated one, made by putting other elements into a structure from the Materials Project or the Crystallography Open Database and relaxing it with the learned potential PET-OMat"}, "ground_state": {"method": "r²SCAN+U", "program": "dft", "energy_above_hull_meV_per_atom": 0, "magnetic_order": "ferrimagnetic", "kind_of_order_is_decided_in_this_method": false}, "notes_on_the_results": {"notes": ["In this calculation it is an insulator. The moment on O1 (0.13 μB) counts as induced, and not as a spin. Induced moments are by Hirshfeld's partitioning.", "All of one atom's couplings add up to: Fe +131, Cr +48.2 meV. In such a sum each counts as positive where it favours this order. The model fades them out between 7 and 14 Å, and each sum is of the faded ones, though the chief couplings are given whole. Pairs that the crystal's symmetry relates have different couplings in this order, which no Heisenberg model on a rigid lattice would give. One cause may be that the order strains the cell, so that the pairs' lengths differ from those listed by up to 0.04 Å. The couplings are therefore averaged, and then add up to: Fe +126, Cr +30.2 meV. In the model, parallel spins lie 98 meV per spin above this order, with the structure held.", "Cooled in UppASD, the model ends in a spiral or canted state, 4.6 meV per spin below this order. That gain is 15.7% of the cooled state's energy. In that state the Fe–Cr pairs at 3.44 Å that are parallel in this order have a mean cosine of −0.70, and the Fe–Cr pairs at 3.44 Å that are opposed in this order have a mean cosine of −0.71. That is for the averaged couplings. With those that were calculated, a small turn lowers this order's energy.", "In a classical Monte Carlo (UppASD) the cooled state orders at 216 K, against 383 K in mean field. Since that state isn't the collinear order that was calculated, neither of its temperatures is given as a value. Couplings from small turns may not hold so far from the calculated order, so they suggest only that turning some spins would lower it. In a ferrimagnet the Curie–Weiss temperature describes only the susceptibility far above the transition, and says little about the transition itself.", "The response is on a k-mesh of 125 points, with a smearing of 0.05 eV.", "With the same couplings, quantum spins that all had one S would have mean-field and Curie–Weiss temperatures (S + 1)/S times as large as these classical ones. But the model's moments differ in size, and if the real spins do too, no such factor holds.", "For Cr, Mn, Fe and Ni, r²SCAN's couplings are usually too strong (judging by Alaei et al., arXiv:2504.15764). Classical spins order too low, which partly hides that in the temperature.", "The remaining notes are on the crystal's structure and ground state.", "The magnetic order is undecided, since the lowest states are too close to rank with confidence.", "In its magnetic order, a distortion strains the crystal by up to 0.9% and shifts atoms by up to 0.01 Å, which is averaged out in the structure that is given."]}, "run_times": {"this_property": ["r²SCAN single point (14 atoms, 5×5×5 k-mesh, spin-polarised, light settings): 14 s on 4 vCPUs (Intel Xeon).", "r²SCAN single point with exchange couplings (14 atoms, 5×5×5 k-mesh, spin-polarised): 20 min on 4 vCPUs (Intel Xeon).", "UppASD, classical Heisenberg Monte Carlo temperature scan with the model's ground state (5 spins and 992 couplings per cell, supercells of some thousands of spins): 2.8 min on 2 vCPUs (AMD EPYC).", "Together these used 85 vCPU-minutes."]}}